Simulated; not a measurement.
{"formula": "Cr2Pd6Cu", "space_group": "Fmmm", "property": "altermagnetism and spin splitting", "method": {"name": "r²SCAN", "program": "dft", "known_error": "Its classing of a given order agreed with a second analysis for all 137 antiferromagnets in our tests, so it is as sure as the calculated order and structure."}, "notes": ["In the calculated order, spins are opposed in all of the Cr–Cr pairs at 2.81 Å and in none at 3.86 Å. The real crystal's pattern can be another.", "The remaining notes are on the crystal's structure and ground state.", "r²SCAN puts the magnetic metals Cr, Fe and Co too low in energy beside many of their compounds, so one that has been made can seem unstable, most of all where that element is among its competing phases.", "r²SCAN can give a metal moments that are too large, or that the real one lacks, and can choose the wrong order."], "values": {"is_altermagnet": false, "largest_spin_moment_within_a_sphere_μB": 3.13}, "structure": {"cell": {"a": 3.918, "b": 11.21, "c": 11.745}, "sites": [["Cr", "8i", 0, 0, 0.3357], ["Pd", "8h", 0, 0.3403, 0], ["Pd", "16m", 0, 0.1596, 0.1662], ["Cu", "4a", 0, 0, 0]], "relaxed_in": "r²SCAN", "starting_structure": "a calculated one from the Alexandria database"}, "ground_state": {"method": "r²SCAN", "program": "dft", "energy_above_hull_meV_per_atom": 10, "magnetic_order": "antiferromagnetic"}, "notes_on_the_results": {"notes": ["It isn't an altermagnet, since a translation takes one spin's atoms to the other's, which makes the two spins' bands the same at every k-point. None of the orders that were searched is one."]}}